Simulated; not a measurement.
{"formula": "CaB2O4", "space_group": "Pbcn", "property": "relaxed structure and formation energy", "method": {"name": "r²SCAN", "program": "dft", "known_error": "On oxides and halides in our tests, it missed measured formation enthalpies by 0.07 eV per atom and volumes by 1% on average. Its competing phases and elements may have used any of our builds. Put on one zero, their energies agreed within 0.13 meV per atom in nine of ten, but about one magnetic run in fifty ended in another state."}, "notes": ["A learned potential took the relaxation's first steps, and DFT finished it. No distortion of lower symmetry was looked for, except any that an order of spins or orbitals brings, so the crystal may be unstable against one.", "The hull is built from a list of measured and predicted phases of these elements, in the same method. Most of those were relaxed by a learned potential and then loosely by DFT, which in a few left the potential's cell as it was.", "A label such as O1 counts that element's sites, in the structure's order.", "The formation energy is relative to fcc Ca, α-rhombohedral B and O₂ molecules.", "A real form can lie above another if it is made at high pressure or temperature. DFT can also misrank two forms, as r²SCAN puts rutile above anatase, and hcp Co above bcc.", "The gap in r²SCAN is typically 20 to 30% too narrow, by our tests."], "structure": {"cell": {"a": 11.601, "b": 4.284, "c": 6.19}, "sites": [["Ca", "4c", 0, 0.2258, 0.25], ["B", "8d", 0.1924, 0.3287, 0.6263], ["O", "8d", 0.0864, 0.2278, 0.5906], ["O", "8d", 0.2079, 0.3482, 0.1493]], "relaxed_in": "r²SCAN", "before_relaxation": {"source": "a measured one from the Crystallography Open Database", "space_group": "Pbcn", "cell": {"a": 11.6, "b": 4.28, "c": 6.19}, "sites": [["Ca", "4c", 0, 0.236, 0.25], ["B", "8d", 0.197, 0.347, 0.625], ["O", "8d", 0.089, 0.222, 0.611], ["O", "8d", 0.208, 0.333, 0.139]]}}, "values": {"formation_energy_eV_per_atom": -2.913, "energy_above_hull_meV_per_atom": 22, "cohesive_energy_eV_per_atom": 6.6, "band_gap_eV": 5.97, "gap_is_direct": false, "least_direct_gap_eV": 6.14, "density_g_per_cm3": 2.71, "volume_Å3_per_atom": 10.99, "magnetic_order": "none", "dimensions_of_bonding": 3, "is_polar": false, "nearest_neighbours_Å": {"B–O": 1.32, "Ca–O": 2.33}, "neighbours": {"Ca": "8 O at 2.33 to 2.73 Å", "B": "3 O (1 at 1.32, 1 at 1.39 and 1 at 1.40 Å)", "O1": "1 B at 1.32 Å and 3 Ca (1 at 2.33, 1 at 2.40 and 1 at 2.73 Å)", "O2": "2 B at 1.39 and 1.40 Å (129° apart) and 1 Ca at 2.55 Å"}, "shortest_distances_of_other_pairs_Å": {"Ca–B": 3.04, "Ca–Ca": 3.65}, "lowest_mixture_of_other_formulas": [{"formula": "Ca2B6O11", "space_group": "P2_1/c", "share_of_atoms": 0.679, "formation_energy_eV_per_atom": -2.857, "structure_is_from": "the Materials Project"}, {"formula": "Ca2B2O5", "space_group": "P2_12_12_1", "share_of_atoms": 0.321, "formation_energy_eV_per_atom": -3.066, "structure_is_from": "the Materials Project"}], "energy_above_that_mixture_meV_per_atom": 11}, "measured": ["Measured at an unlisted temperature: a = 11.600 Å, b = 4.280 Å and c = 6.190 Å (Zeitschrift für Kristallographie 83, 354, 1932; COD 1010468). Cells that old were often given in kX units, and so may be 0.2% too short. The relaxed volume is 0.1% larger. In the measured cell, the relaxed fractional coordinates put every atom within 0.14 Å of its measured place.", "Measured: density 2.702 g/cm³ (I).", "Measured: density 2.715 g/cm³ (single crystal, X-ray density, X-ray diffraction).", "Measured: formation enthalpy -2022.1 kJ/mol, or -2.994 eV/atom (298 K).", "Measured: formation enthalpy -2030.9 kJ/mol (single crystal, 298 K).", "Measured: formation enthalpy -2031 kJ/mol (298 K).", "Measured: volume 10.98 Å³/atom (diffraction)."], "notes_on_the_results": {"notes": ["Through its 8 O, Ca shares edges with 6 Ca and 2 B, and corners with 6 B. Through its 3 O, B shares an edge with 1 Ca, and corners with 3 Ca and 2 B (B–O–B 129°).", "The crystal lies 22 meV per atom above another structure of this formula, a measured one (COD 9009534) in space group Pccn. That structure has a formation energy of −2.935 eV per atom and 10.3 Å³ per atom, and is listed with 56 atoms in its primitive cell. On its own mesh of k-points, that structure's gap is 6.7 eV in r²SCAN.", "The relaxed crystal is itself among the listed phases, one from the Materials Project, and the Materials Project or the COD lists a sample in its space group.", "No moments survive from a start with parallel spins.", "The band gap is indirect, from the zone-boundary point k = (0, 0.5, 0) to Γ. The least direct gap lies at Γ. Here k is in the reciprocal axes of the conventional cell."]}, "run_times": {"relaxation_and_ground_state": ["r²SCAN single point (28 atoms, 36 k-points, spin-polarised): 19 s on 4 vCPUs (AMD EPYC).", "r²SCAN single point (28 atoms, 120 k-points): 9 s on 16 vCPUs (AMD EPYC).", "r²SCAN relaxation (28 atoms, 36 k-points, 6 steps): 9 s on 16 vCPUs (AMD EPYC).", "r²SCAN single point with band energies (28 atoms, 36 k-points, bands at 73 k-points): 12 s on 16 vCPUs (AMD EPYC).", "r²SCAN single point with band energies (28 atoms, 36 k-points, bands at 8 k-points): 10 s on 4 vCPUs (AMD EPYC).", "Together these used 9.9 vCPU-minutes."]}}